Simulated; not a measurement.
{"formula": "Ba2TiO4", "space_group": "P2_1/c", "property": "point defect", "of": {"defect": "Al on Ti's site"}, "method": {"name": "r²SCAN supercell at one k-point, searched from several starting structures in PBEsol, relaxed in VASP, given its energies by single points in our DFT code, corrected for its size, and set against HSE06's band edges, with VASP's changes of energy in a larger supercell of 112 atoms", "program": "VASP 6.6.1 for the supercells' structures, with our DFT code for their energies, our DFT code for the band edges and the permittivity, and pydefect 0.10.1 for the correction", "known_error": "Twenty-four acceptors' levels were 0.26 eV from measured ones on average, and mostly too deep; formation energies were 0.5 eV off for Schottky and Frenkel pairs, nearly all in halides, and a like calculation of neutral oxygen vacancies was 0.8 eV off; those tests had no larger supercell, with which 21 acceptors' error fell from 0.22 to 0.16 eV. All those tests but the oxygen vacancies' had VASP's energies for the supercells, and not our DFT code's. The cells weren't relaxed again in our DFT code, which would usually change the energies only slightly. A capture's relaxation and emission peak are more sensitive to that."}, "notes": ["Charges from +1 to −1 were calculated, in a supercell of 56 atoms whose images lie 9.8 Å apart. There, at one mean-value k-point, away from Γ, VASP relaxed 20 defect structures with PBEsol, and then, with r²SCAN, the best at each charge that the defect held. A relaxation stops, often at its first step in the second functional, once it is predicted to gain under 4 meV more in the first or 8 meV in the second, and that gain is counted. One that runs out of steps may have up to 50 meV left. The size correction (after Kumagai and Oba) uses a static permittivity of 13.0 to 16.5 by axis.", "Each charge's spin was chosen at a k-point that splits degenerate levels, and in PBEsol unless another came close there, so a higher one may be the true one. Only the nearest neighbours are listed, so longer bonds may be left out. In such a compound of Ti, HSE06's gap may be too wide as well as too narrow, and the levels' depths err with it. The edges' error also passes into the formation energies of charged states, and of those with a shallow or localised carrier.", "The remaining notes are on the crystal's structure and ground state.", "In a wide-gap oxide of Ti, V, Nb, Ta, Mo or W, the gap in r²SCAN is typically 0 to 15% below the measured edge of absorption, by our tests."], "caution": "Some of these results are doubtful; see the notes after them.", "structure": {"cell": {"a": 6.148, "b": 7.682, "c": 11.873, "beta": 117.45}, "sites": [["Ba", "4e", 0.0251, -0.0011, 0.3007], ["Ba", "4e", 0.3069, 0.1594, 0.0743], ["Ti", "4e", 0.3434, 0.72, 0.0828], ["O", "4e", 0.1424, 0.6755, 0.6375], ["O", "4e", 0.2591, 0.6813, 0.4281], ["O", "4e", 0.2791, 0.0091, 0.5655], ["O", "4e", 0.3336, 0.2397, 0.8116]], "relaxed_in": "r²SCAN", "starting_structure": "a measured one from the Crystallography Open Database"}, "values": {"host_band_gap_eV": 5.74, "stable_charges": [0, -1], "further_charges_may_be_stable": true, "transition_levels": [{"charges": "0/-1", "above_valence_band_eV": 1.3, "below_conduction_band_eV": 4.44}], "formation_energy_with_fermi_level_at_valence_band_top_eV": {"0": 1.06, "-1": 2.35}, "formation_energy_with_fermi_level_in_mid_gap_eV": -0.51, "growth_for_these_energies": {"favours_the_defect": "most", "chemical_potentials_from_elements_at_0_K_eV": {"Al": -7.19, "Ti": -9.45}, "in_equilibrium_with": ["O₂ gas at 1000 K and 1 bar", "solid Ba₄Al₂O₇ from the Materials Project"]}, "unpaired_electrons": {"0": 1, "-1": 0}, "capture_of_a_carrier": {"charge_before": 0, "captures": "electron", "zero_phonon_line_eV": 4.44, "relaxation_energy_eV": 1.17, "mean_phonon_energy_meV": 46, "huang_rhys_factor": null, "classical_barrier_to_nonradiative_capture_eV": null, "emission_peak_if_radiative_eV": 3.27, "emission_width_at_300_K_eV": 0.65}}, "ground_state": {"method": "r²SCAN", "program": "our DFT code", "energy_above_hull_meV_per_atom": 0, "magnetic_order": "none"}, "notes_on_the_results": {"notes": ["Aligned by the mean electrostatic potential, HSE06's valence-band top lies 0.70 eV below r²SCAN's, and its conduction-band bottom 0.29 eV above r²SCAN's, whose gap is 4.75 eV with the supercell's settings. Unless it is said below, a deep level stays put while those edges move, so its depth changes by that edge's shift.", "The formation energies and levels are from single points in our DFT code with r²SCAN, at the same k-point, on the structures that VASP relaxed: the perfect cell's and the defect's at charges of +1, 0 and −1. The elements' energies are our DFT code's too, as the chemical potentials are. The structures, the spins, the orbitals that decide which states count, the changes in the larger supercell and the relaxation that follows a capture are VASP's. So are r²SCAN's own gap and band edges above, and the energy by which the perfect crystal traps a carrier, which therefore compares only roughly with the energies here.", "With r²SCAN, VASP also relaxed the states that are stable or nearly so in a larger supercell, of 112 atoms whose images lie 13.1 Å apart, and corrected them likewise. That changed their energies by −0.03 eV at +1, −0.02 eV at 0 and −0.03 eV at −1. The results include those changes, while the structures, the relaxation that follows a capture and any other state's energy are the first cell's. Counting from the valence-band top, the first cell alone gave (+1/0) at 0.69 eV; (0/−1) at 1.31 eV. Not all of that is settled.", "At a charge of −1, it has 4 O at 1.76 to 1.80 Å, where Ti had 4 O at 1.79 to 1.83 Å. At a charge of 0, with one unpaired electron and 60% of the atoms' spin on one O, it has 4 O at 1.75 to 1.79 Å, where Ti had 4 O at 1.79 to 1.83 Å. At a charge of +1, with two unpaired electrons and 73% of the atoms' spin on three O, it has 4 O at 1.71 to 1.77 Å, where Ti had 4 O at 1.79 to 1.83 Å.", "At a charge of 0 the defect can capture an electron from the conduction-band bottom, which frees 4.44 eV. The atoms then move, by 3.8 amu^½ Å in mass-weighted distance, and give 1.17 eV to phonons, so the emission peaks at 3.27 eV. Of that relaxation, 0.40 eV is the correction for the cell's size, mostly for the ions' polarisation beyond it. The motion and its forces are only those within the cell. By the forces that set off that motion, the phonons' mean energy is 46 meV. That makes the band 0.55 eV wide at half its height in the cold, and 0.65 eV at 300 K. The classical barrier to capture and the Huang–Rhys factor are too sensitive to the small forces that were left on the initial structure to be given. Any error in HSE06's gap passes into these energies. Stiff modes rule the phonons' mean energy, so a Huang–Rhys factor made from it would be a lower bound. The electron is taken from its band's edge, though by this method it first traps itself in this crystal, by 0.67 eV, which would lower the zero-phonon line by as much. In our tests in GaN, this method's emission peaks were 0.15 to 0.9 eV too low.", "At a charge of +1, but for the move of the valence-band top to HSE06's, holes are bound hardly more deeply than in the perfect crystal, if at all, and may lie on the host. So that charge isn't counted. Whether a charge more positive than 0 is stable isn't known, since that turns on an energy that this method can't give.", "These numbers aren't settled, and are only for information. With the Fermi level at the valence-band top, the formation energy came out at 0.36 eV at a charge of +1. Counted from the valence-band top, the runs put the level (+1/0) at 0.70 eV.", "O₂ is taken as no richer than at 1000 K and 1 bar, and all else is at 0 K. With the Fermi level less than 3.38 eV below the conduction-band bottom its energy is below zero, so it would form until it had pushed the Fermi level back."]}, "run_times": {"this_property": ["Our DFT code, r²SCAN single point, 5 runs: from 14 s (28 atoms, 24 k-points) to 45 s (56 atoms, 1 k-point, charged cell) on 4 vCPUs, summing to 2.6 min.", "Our DFT code, HSE06 single point with band energies (28 atoms, 12 k-points, bands at 7 k-points): 4.8 min on 16 vCPUs (AMD EPYC).", "Our DFT code, r²SCAN single point with band energies (28 atoms, 40 k-points, bands at 4 k-points): 10 s on 16 vCPUs (AMD EPYC).", "Our DFT code, r²SCAN DFPT Γ-point phonons, permittivity and Born charges with their ground state (28 atoms, 24 k-points, further k-points of its own for the field's response): 1.8 min on 16 vCPUs (AMD EPYC).", "pydefect, finite-size charge corrections, 22 runs: 2 s each on 4 vCPUs, summing to 44 s.", "Its runs, timed or not, include those on the perfect crystal, and any on an element, but not those behind its hull of competing phases."]}}